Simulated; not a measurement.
{"material": "amorphous SiO₂/largely crystalline HfO₂ with an oxide layer of 75% Be and 25% Y", "family": "dipole layers between amorphous silica and largely crystalline hafnia", "design": {"dopant": "Be", "codopant": "Y", "share": 25}, "added_cations_1e14_per_cm2": {"Be": 5.44, "Y": 1.81}, "method": "Learned potentials made this structure. NEP89 quenched the two films, and PET-MAD relaxed them, and then, with every mass set to 25 u, melted the middle of the stack at 5000 K, held it at 3200 K for 4.5 ps, cooled it to 1400 K in 9 ps and then to 100 K, and relaxed it. r²SCAN at 500 eV (PAW, Γ point, dipole correction) then relaxed it for up to 12 steps, towards 0.12 eV/Å. Atoms tagged 0 stayed where the potentials put them, and those tagged 2 moved as one body. The undoped stacks' and crystalline oxides' values were calculated beforehand in the DFT code, with the same PAW files. A threshold shift is the vacuum step of a blank, which is the same stack with a layer of HfO₂, less this stack's.", "check_against_measurements": "This method missed its check: for six elements, differences between mean shifts were 0.32 V off, where 0.25 was allowed and predicting no change gives 0.44. That supports a large change's direction, and not its size. The other quantities are unchecked. No measured shift was compared for Be. Measured with Y alone, in other stacks: −0.14 V for 0.1 nm of its oxide, and −0.22 V for 0.7 nm (Zheng et al., IEEE Transactions on Electron Devices, 2022).", "limits": "There is no silicon channel, gate metal or fixed charge, and the layer was put at the interface by hand. The potentials have no explicit long-range electrostatics. PET-MAD's energies favour large dipoles more than r²SCAN's do, so it probably exaggerates differences between layers. The slab's free faces can set its gap. The melt's height is fixed by an assumed volume for each oxide, which the added thickness mostly repeats.", "note": "This is one small glass. Its step scatters from glass to glass by 0.6 to 1.2 V, depending on the layer, so only the mean of many is a prediction. A state's shares are as the DFT code divides it among the atoms, and another division would give other shares.", "zero_of_the_shifts": "The blank only adds HfO₂ to HfO₂, which should shift nothing, yet its vacuum step lies 0.26 ± 0.05 V from that of the stack with no layer, for an unknown cause. So the zero of these shifts is unsure by about that much, and those from the blank were mostly more negative than the measured ones. This layer's mean shift is negative from the blank and positive from the stack with no layer, so the calculation doesn't show which way it moves a threshold.", "threshold_shift_of_all_cells_V": {"mean": -0.084, "standard_error": 0.073, "cells": 128, "mean_from_the_stack_with_no_layer": 0.18}, "r2SCAN": {"vacuum_step_hafnia_less_silica_eV": -2.459, "slab_gap_eV": 3.441, "highest_filled_state_shares": {"Si": 0.03, "O": 0.95, "Hf": 0.0, "Be": 0.0, "Y": 0.02}, "lowest_empty_state_shares": {"Si": 0.0, "O": 0.38, "Hf": 0.62, "Be": 0.0, "Y": 0.0}, "threshold_shift_V": 1.055, "largest_force_left_eV_per_angstrom": 0.103, "dopants": {"Be": {"effective_coordination_number": 3.54, "oxygen_bond_angstrom": 1.614, "share_of_its_oxygens_on_Si": 0.4, "share_of_its_oxygens_on_Hf": 0.8}, "Y": {"effective_coordination_number": 5.3, "oxygen_bond_angstrom": 2.255, "share_of_its_oxygens_on_Si": 0.58, "share_of_its_oxygens_on_Hf": 0.58}}, "Si_O_Si_bridges": 39, "oxygens_on_one_Si": 18, "O_O_bonds": 0}, "structure_from_the_learned_potentials": {"cell_angstrom": [10.5, 10.5, 28.0], "elements": "Si O Si O O Si Si O Si O O O O Si O Si O O O O Si O Si O O Si Si Si O O O O Si O O Si O O O Si O O O Si O Si O O O O O O O Si Si O O O O O O O Si Si Si O Si O O Si O O O Hf O O O Hf Hf O Hf O O O O O O O O O O Hf O O O Hf O O O Hf O O O O O Hf O O O Hf O Hf O Hf Hf O Hf O O O O O Hf Hf O Hf Hf O O O Hf O Hf Hf O O Hf O O O Hf O Hf Hf Be Be O O Be O O Be Be O O O Y Y O O Be", "tags": "00001100011011111111101000011110101011010100110101001100111000000000110012211121221212212221111111212211222122122122121112221111221221122122211111111111111111111", "positions_angstrom": [[4.75, 7.036, 8.684], [2.42, 5.132, 5.938], [0.911, 1.338, 6.203], [9.968, 1.146, 5.434], [8.748, 1.192, 12.464], [7.251, 5.59, 9.306], [4.015, 5.354, 6.315], [6.361, 6.863, 8.894], [9.177, 10.267, 5.867], [10.298, 7.783, 9.979], [3.771, 9.419, 11.402], [8.077, 5.046, 8.036], [5.636, 10.22, 14.584], [4.696, 0.215, 11.36], [6.414, 4.314, 9.868], [0.741, 5.585, 15.051], [10.4, 4.48, 9.556], [9.908, 9.722, 15.709], [4.734, 0.725, 9.768], [2.153, 8.788, 9.432], [1.478, 4.808, 9.358], [4.184, 5.686, 7.924], [2.988, 8.216, 10.714], [8.884, 2.545, 8.148], [4.571, 6.675, 5.527], [6.017, 2.934, 6.29], [1.333, 4.062, 6.531], [5.537, 9.371, 15.974], [2.044, 7.511, 11.782], [5.716, 2.26, 14.39], [3.949, 1.082, 12.58], [9.097, 10.41, 7.507], [1.41, 4.487, 12.365], [2.568, 8.235, 5.547], [3.253, 1.216, 15.015], [8.727, 3.839, 7.175], [9.242, 6.196, 16.999], [7.015, 1.636, 9.769], [7.56, 3.459, 6.086], [9.414, 4.748, 10.782], [10.188, 4.301, 6.538], [1.517, 2.973, 12.798], [1.618, 2.688, 5.697], [0.97, 7.788, 8.899], [1.665, 6.309, 8.857], [9.708, 0.31, 11.46], [4.386, 8.223, 7.623], [0.772, 0.359, 11.76], [6.209, 0.022, 7.542], [9.569, 0.692, 9.909], [0.701, 8.116, 7.365], [10.209, 9.089, 5.346], [2.12, 4.618, 10.872], [6.504, 3.41, 13.515], [6.171, 10.5, 5.912], [0.667, 1.459, 7.802], [8.329, 5.928, 10.509], [6.283, 2.904, 12.007], [4.134, 7.204, 10.139], [5.818, 1.536, 5.451], [7.659, 10.104, 5.337], [1.819, 3.884, 8.053], [4.148, 8.184, 6.001], [5.887, 1.155, 8.652], [1.2, 8.951, 6.06], [4.926, 4.071, 5.898], [9.696, 1.158, 8.393], [5.078, 9.391, 5.411], [10.36, 5.174, 12.058], [7.074, 3.015, 10.604], [1.77, 10.483, 6.072], [5.759, 2.565, 7.861], [4.131, 5.613, 18.144], [4.304, 2.464, 22.239], [0.304, 9.468, 20.651], [4.007, 2.525, 17.833], [1.517, 9.721, 14.06], [2.979, 0.875, 16.921], [6.97, 7.714, 21.136], [10.495, 1.622, 14.481], [4.306, 5.963, 22.238], [3.161, 0.715, 22.661], [7.818, 8.268, 14.251], [5.603, 7.713, 22.609], [3.8, 4.693, 15.599], [0.306, 5.966, 20.65], [5.554, 9.467, 20.652], [6.042, 4.945, 13.742], [0.351, 4.214, 22.605], [8.08, 2.464, 20.847], [8.082, 5.964, 20.845], [0.074, 2.255, 18.44], [1.43, 5.693, 16.597], [7.073, 9.208, 16.683], [1.598, 4.334, 18.945], [2.896, 4.271, 17.305], [9.594, 2.077, 16.644], [6.571, 5.624, 16.597], [8.41, 4.214, 22.658], [0.214, 5.854, 18.412], [5.551, 2.465, 20.652], [3.162, 7.715, 22.66], [9.531, 0.416, 18.675], [1.274, 7.622, 18.97], [0.301, 2.463, 20.648], [9.556, 2.463, 22.235], [3.16, 4.215, 22.663], [1.532, 2.577, 16.814], [5.602, 4.213, 22.608], [9.558, 9.463, 22.239], [6.807, 0.73, 19.019], [9.555, 5.963, 22.236], [0.354, 0.715, 22.608], [5.199, 5.932, 15.222], [1.719, 4.214, 21.135], [2.832, 9.465, 20.848], [7.509, 10.029, 13.295], [5.554, 5.964, 20.651], [1.693, 9.792, 16.794], [6.89, 7.758, 19.02], [9.617, 4.057, 18.428], [8.412, 0.716, 22.663], [4.306, 9.465, 22.237], [6.969, 0.714, 21.137], [9.056, 9.374, 11.98], [0.583, 9.486, 18.501], [5.954, 6.007, 18.527], [6.84, 2.497, 16.74], [2.829, 2.465, 20.85], [2.833, 5.963, 20.849], [1.864, 1.003, 13.28], [5.602, 0.716, 22.61], [1.718, 0.714, 21.133], [8.951, 7.959, 15.843], [9.412, 8.466, 17.956], [8.081, 9.465, 20.855], [1.721, 7.714, 21.134], [1.651, 0.793, 18.916], [8.412, 7.712, 22.662], [0.353, 7.716, 22.607], [6.968, 4.214, 21.134], [6.714, 4.195, 18.97], [7.829, 9.549, 18.521], [5.897, 2.4, 18.447], [0.953, 9.622, 15.405], [0.294, 2.697, 15.643], [4.973, 7.871, 15.708], [1.722, 5.402, 13.728], [6.897, 1.809, 15.353], [10.385, 6.956, 14.718], [4.654, 10.263, 17.028], [4.62, 1.081, 14.113], [9.502, 0.796, 15.562], [8.605, 3.384, 11.013], [6.174, 10.342, 11.906], [8.051, 0.858, 14.844], [0.022, 7.675, 12.121], [8.445, 4.14, 16.48], [10.378, 4.218, 15.258], [8.021, 3.279, 14.155], [8.992, 1.985, 13.793]]}, "structure_after_r2SCAN": {"cell_angstrom": [10.5, 10.5, 28.0], "elements": "Si O Si O O Si Si O Si O O O O Si O Si O O O O Si O Si O O Si Si Si O O O O Si O O Si O O O Si O O O Si O Si O O O O O O O Si Si O O O O O O O Si Si Si O Si O O Si O O O Hf O O O Hf Hf O Hf O O O O O O O O O O Hf O O O Hf O O O Hf O O O O O Hf O O O Hf O Hf O Hf Hf O Hf O O O O O Hf Hf O Hf Hf O O O Hf O Hf Hf O O Hf O O O Hf O Hf Hf Be Be O O Be O O Be Be O O O Y Y O O Be", "tags": "00001100011011111111101000011110101011010100110101001100111000000000110012211121221212212221111111212211222122122122121112221111221221122122211111111111111111111", "positions_angstrom": [[4.75, 7.036, 8.684], [2.42, 5.132, 5.938], [0.911, 1.338, 6.203], [9.968, 1.146, 5.434], [8.715, 1.189, 12.365], [7.25, 5.596, 9.295], [4.015, 5.354, 6.315], [6.361, 6.863, 8.894], [9.177, 10.267, 5.867], [10.315, 7.751, 9.993], [3.718, 9.44, 11.415], [8.077, 5.046, 8.036], [5.628, 10.259, 14.458], [4.691, 0.199, 11.295], [6.411, 4.316, 9.848], [0.73, 5.577, 14.923], [10.404, 4.542, 9.529], [9.886, 9.692, 15.536], [4.711, 0.722, 9.728], [2.142, 8.794, 9.444], [1.488, 4.83, 9.326], [4.184, 5.686, 7.924], [2.985, 8.214, 10.707], [8.884, 2.545, 8.148], [4.571, 6.675, 5.527], [6.017, 2.934, 6.29], [1.333, 4.062, 6.531], [5.513, 9.382, 15.827], [2.075, 7.467, 11.775], [5.696, 2.293, 14.314], [3.987, 1.121, 12.485], [9.097, 10.41, 7.507], [1.431, 4.493, 12.301], [2.568, 8.235, 5.547], [3.248, 1.208, 14.891], [8.727, 3.839, 7.175], [9.228, 6.182, 16.837], [7.023, 1.617, 9.749], [7.56, 3.459, 6.086], [9.412, 4.769, 10.752], [10.188, 4.301, 6.538], [1.554, 2.986, 12.75], [1.618, 2.688, 5.697], [0.97, 7.788, 8.899], [1.7, 6.328, 8.837], [9.72, 0.312, 11.41], [4.386, 8.223, 7.623], [0.789, 0.432, 11.641], [6.209, 0.022, 7.542], [9.528, 0.661, 9.878], [0.701, 8.116, 7.365], [10.209, 9.089, 5.346], [2.143, 4.624, 10.825], [6.494, 3.412, 13.413], [6.171, 10.5, 5.912], [0.667, 1.459, 7.802], [8.314, 5.938, 10.51], [6.278, 2.85, 11.934], [4.155, 7.231, 10.146], [5.818, 1.536, 5.451], [7.659, 10.104, 5.337], [1.819, 3.884, 8.053], [4.148, 8.184, 6.001], [5.887, 1.155, 8.652], [1.2, 8.951, 6.06], [4.926, 4.071, 5.898], [9.696, 1.158, 8.393], [5.078, 9.391, 5.411], [10.369, 5.158, 12.034], [7.085, 3.011, 10.549], [1.77, 10.483, 6.072], [5.759, 2.565, 7.861], [4.114, 5.603, 17.977], [4.289, 2.456, 22.042], [0.288, 9.46, 20.453], [3.994, 2.526, 17.657], [1.497, 9.694, 13.882], [2.963, 0.867, 16.778], [6.955, 7.706, 20.939], [10.484, 1.594, 14.335], [4.291, 5.955, 22.04], [3.146, 0.707, 22.463], [7.784, 8.219, 14.104], [5.588, 7.705, 22.411], [3.807, 4.704, 15.426], [0.291, 5.958, 20.453], [5.539, 9.459, 20.455], [6.05, 4.957, 13.579], [0.336, 4.206, 22.408], [8.065, 2.456, 20.65], [8.067, 5.957, 20.648], [0.071, 2.257, 18.248], [1.426, 5.693, 16.448], [7.051, 9.208, 16.513], [1.594, 4.321, 18.762], [2.908, 4.26, 17.118], [9.583, 2.064, 16.48], [6.547, 5.63, 16.393], [8.395, 4.207, 22.461], [0.212, 5.843, 18.23], [5.536, 2.458, 20.454], [3.147, 7.707, 22.462], [9.526, 0.406, 18.5], [1.258, 7.622, 18.785], [0.286, 2.455, 20.45], [9.54, 2.455, 22.038], [3.144, 4.207, 22.466], [1.521, 2.573, 16.63], [5.586, 4.206, 22.411], [9.543, 9.456, 22.041], [6.796, 0.724, 18.836], [9.54, 5.955, 22.038], [0.339, 0.708, 22.41], [5.174, 5.962, 15.011], [1.704, 4.207, 20.937], [2.817, 9.458, 20.651], [7.504, 10.005, 13.174], [5.539, 5.956, 20.454], [1.675, 9.791, 16.606], [6.879, 7.745, 18.83], [9.618, 4.047, 18.25], [8.397, 0.708, 22.466], [4.291, 9.457, 22.04], [6.954, 0.707, 20.94], [9.118, 9.374, 11.96], [0.562, 9.476, 18.299], [5.938, 6.003, 18.32], [6.849, 2.479, 16.605], [2.814, 2.458, 20.652], [2.818, 5.956, 20.651], [1.892, 1.004, 13.159], [5.587, 0.708, 22.412], [1.703, 0.706, 20.936], [8.912, 7.932, 15.689], [9.39, 8.453, 17.783], [8.066, 9.457, 20.657], [1.706, 7.707, 20.937], [1.646, 0.785, 18.734], [8.397, 7.704, 22.465], [0.338, 7.708, 22.409], [6.953, 4.207, 20.937], [6.695, 4.192, 18.774], [7.813, 9.547, 18.344], [5.875, 2.392, 18.275], [0.931, 9.6, 15.227], [0.281, 2.683, 15.48], [4.946, 7.89, 15.55], [1.754, 5.413, 13.651], [6.881, 1.782, 15.233], [10.378, 6.949, 14.583], [4.648, 10.267, 16.901], [4.624, 1.112, 14.002], [9.49, 0.77, 15.407], [8.612, 3.396, 10.967], [6.172, 10.26, 11.784], [8.03, 0.841, 14.725], [0.06, 7.686, 12.132], [8.423, 4.129, 16.322], [10.371, 4.21, 15.112], [8.014, 3.276, 14.048], [8.972, 1.983, 13.676]]}, "run_times": ["melt and quench of 2 cells with the learned potential PET-MAD, 64 runs (161 atoms): 2,073 to 7,025 s each on 4 vCPUs (AMD EPYC, Intel Xeon).", "r²SCAN relaxation, 128 runs (161 atoms): 112 to 794 s each on 16 vCPUs (AMD EPYC, Intel Xeon).", "HSE06 single point, 4 runs (161 atoms): 350 to 705 s each on 16 vCPUs (AMD EPYC, Intel Xeon)."]}